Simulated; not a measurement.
{"formula": "FeSe2", "space_group": "Pa-3", "property": "Seebeck coefficient against doping and temperature", "of": {"carriers": "holes"}, "method": {"name": "Boltzmann equation at a constant relaxation time, on r²SCAN's bands with spin–orbit coupling", "program": "The DFT code and BoltzTraP2 26.3.1", "known_error": "In our tests on 18 doped crystals with gaps under 1 eV in r²SCAN, it missed 76 measured coefficients by 24 μV/K in the median, and nine in ten by under 100."}, "notes": ["BoltzTraP2 interpolated the bands from 36 k-points that symmetry leaves distinct, and misses further points near the edges by about 3 meV.", "The undoped values hang on the gap, and the coefficient above all on the assumption that electrons and holes have the same relaxation time. At 300 K they hold only for a perfect crystal, since a real one's defects can outnumber so few carriers. At 300 K the coefficient can be tens of μV/K off, since the sums count no state over 18 kT from the Fermi level.", "Each mass is that of one parabolic band with as many holes and the same conductivity or Seebeck coefficient. Those are of the holes alone, and count the undoped crystal's own among them.", "While one sign of carrier conducts, the coefficient depends on how the relaxation time changes with energy, and not on its length. The second set of values has scattering in proportion to the density of states, which in doped crystals missed measurements by more, nearly always falling short, and sometimes had the wrong sign.", "Doping only moves the Fermi level in the static crystal's bands, which is crude at 10²¹ per cm³. Phonon drag and polarons are left out, and whether the crystal can be so doped or so heated isn't calculated.", "The remaining notes are on the crystal's structure and ground state.", "A real form can lie above another if it is made at high pressure or temperature. DFT can also misrank two forms, as r²SCAN puts rutile above anatase, and hcp Co above bcc."], "caution": "Some of these results are doubtful; see the notes after them.", "values": {"net_doping_per_cm3": [1e+18, 1e+19, 1e+20, 1e+21], "seebeck_coefficient_microvolt_per_K": {"300 K": [842, 658, 461, 269], "600 K": [-301, -196, 472, 333], "900 K": [-204, -206, -93, 332]}, "seebeck_coefficient_with_scattering_by_density_of_states_microvolt_per_K": {"300 K": [-488, 533, 380, 197], "600 K": [-283, -359, -488, 153], "900 K": [-165, -176, -257, -361]}, "conductivity_over_relaxation_time_1e18_per_ohm_m_s": {"300 K": [0.0029, 0.028, 0.28, 2.7], "600 K": [0.25, 0.12, 0.22, 2.0], "900 K": [1.7, 1.5, 0.71, 1.8]}, "undoped_seebeck_coefficient_microvolt_per_K": {"300 K": -635, "600 K": -300, "900 K": -203}, "undoped_seebeck_coefficient_with_scattering_by_density_of_states_microvolt_per_K": {"300 K": -648, "600 K": -273, "900 K": -164}, "undoped_conductivity_over_relaxation_time_1e18_per_ohm_m_s": {"300 K": 0.0013, "600 K": 0.28, "900 K": 1.7}, "undoped_carriers_of_each_sign_per_cm3": {"300 K": 1.6e+16, "600 K": 3.8e+18, "900 K": 2.8e+19}, "fermi_level_below_the_valence_band_top_eV": {"300 K": [-0.2, -0.14, -0.08, -0.02], "600 K": [-0.38, -0.33, -0.22, -0.09], "900 K": [-0.46, -0.45, -0.36, -0.18]}, "conductivity_mass_in_electron_masses": {"300 K": [9.9, 9.9, 10, 11], "600 K": [14, 14, 14, 14], "900 K": [16, 16, 16, 17]}, "seebeck_mass_in_electron_masses": {"300 K": [17, 17, 17, 17], "600 K": [14, 14, 14, 14], "900 K": [12, 12, 12, 12]}, "highest_power_factor_over_relaxation_time_1e10_W_per_m_K2_s": {"300 K": 19, "600 K": 22, "900 K": 20}, "doping_at_that_power_factor_per_cm3": {"300 K": 1e+21, "600 K": 1e+21, "900 K": 1e+21}, "seebeck_coefficient_at_that_power_factor_microvolt_per_K": {"300 K": 269, "600 K": 333, "900 K": 332}, "gap_of_these_bands_eV": 0.45}, "structure": {"cell": {"a": 5.771}, "sites": [["Fe", "4a", 0, 0, 0], ["Se", "8c", 0.3775, 0.3775, 0.3775]], "relaxed_in": "r²SCAN", "starting_structure": "a calculated one from the Materials Project"}, "ground_state": {"method": "r²SCAN", "program": "dft", "energy_above_hull_meV_per_atom": 52, "magnetic_order": "none"}, "notes_on_the_results": {"notes": ["The undoped crystal's own electrons and holes change the coefficient by 10 μV/K or more up to 10¹⁸ per cm³ at 300 K, up to 10²⁰ at 600 K and up to 10²¹ at 900 K, and the second set's often at heavier doping and lower temperature too. Those values, of which some even have their sign reversed, hang on the gap, and on giving electrons and holes the same relaxation time. r²SCAN usually makes a gap too narrow. HSE06 gives these bands a gap of 1.55 eV.", "The holes are so heavy that they may hop rather than move in bands, which the calculation assumes.", "The bands have a gap of 0.45 eV, against a gap of 0.46 eV without spin–orbit coupling.", "Within 0.3 eV of their top, the valence bands have maxima at X (3 valleys), at Γ (one valley, shared by 3 bands), at X (3 valleys, 0.02 eV lower), at a point near k = (0.36, 0, 0) (6 valleys, 0.06 eV lower) and further off at other points. Here k is in the reciprocal axes of the conventional cell. Valleys with a barrier of under 15 meV between them count as one.", "The highest power factor is sought among the dopings of 10¹⁷ to 10²¹ per cm³ that give the coefficient the carriers' own sign, and leave the Fermi level within 0.5 eV of the gap. At 300, 600 and 900 K it is still rising at one of those limits.", "The remaining notes are on the crystal's structure and ground state.", "Another structure of this formula, a measured one (COD 9017436) in space group Pnnm, lies 31 meV per atom below the crystal.", "In r²SCAN, a gap as narrow as this crystal's is often half the real one, or less."]}, "run_times": {"this_property": ["r²SCAN+SOC single point with band energies, 3 runs (12 atoms, 5×5×5 k-mesh): from 10 s (bands at 7 k-points) to 18 s (bands at 35 k-points) on 16 vCPUs (AMD EPYC), summing to 41 s.", "BoltzTraP2, band interpolation and Boltzmann transport (12 atoms, 16 bands, 36 irreducible k-points): 6 s on 4 vCPUs (AMD EPYC).", "BoltzTraP2, band interpolation and search for valleys (12 atoms, 16 bands, 36 irreducible k-points): 2 s on 4 vCPUs (AMD EPYC).", "Together these used 11 vCPU-minutes."]}}